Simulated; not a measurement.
{"material": "amorphous SiO₂/largely crystalline HfO₂ with an oxide layer of Sr, at 3.6×10¹⁴ cations/cm²", "family": "thinner and thicker dipole layers between amorphous silica and largely crystalline hafnia", "design": {"dopant": "Sr", "codopant": null, "share": 50, "cations": 4}, "added_cations_1e14_per_cm2": {"Sr": 3.63}, "method": "Learned potentials made this structure. NEP89 quenched the two films, and PET-MAD relaxed them, and then, with every mass set to 25 u, melted the middle of the stack at 5000 K, held it at 3200 K for 4.5 ps, cooled it to 1400 K in 9 ps and then to 100 K, and relaxed it. r²SCAN at 500 eV (PAW, Γ point, dipole correction) then relaxed it for up to 12 steps, towards 0.12 eV/Å. Atoms tagged 0 stayed where the potentials put them, and those tagged 2 moved as one body. The undoped stacks' and crystalline oxides' values were calculated beforehand in the DFT code, with the same PAW files. A threshold shift is the vacuum step of a blank, which is the same stack with a layer of HfO₂, less this stack's. The blank's layer has as many cations as this one. What HSE06 adds to the blank is taken from a blank with eight. No cell was tested for whether bonds still join the silica to the hafnia.", "check_against_measurements": "At this dose the method failed its check. With La, Al and Y, mean shifts from the blank were 0.165 V off, where predicting no shift gives 0.166, though the three came out in the measured order. From the stack with no layer, which wasn't the check's zero, they were 0.05 V off. The measured values were interpolated or scaled from other doses, and the other elements and quantities are unchecked at this one. Measured with Sr alone, in other stacks: the most negative of five caps of unknown dose (Kirsch et al., Applied Physics Letters, 2008), whose shifts were 0.25 to 0.6 V in size (Sivasubramani et al., VLSI Symposium 2007).", "limits": "There is no silicon channel, gate metal or fixed charge, and the layer was put at the interface by hand. The potentials have no explicit long-range electrostatics. PET-MAD's energies favour large dipoles more than r²SCAN's do, so it probably exaggerates differences between layers. The slab's free faces can set its gap. The melt's height is fixed by an assumed volume for each oxide, which the added thickness mostly repeats.", "note": "This is one small glass. Its step scatters from glass to glass by 0.6 to 1.2 V, depending on the layer, so only the mean of many is a prediction. A state's shares are as the DFT code divides it among the atoms, and another division would give other shares.", "zero_of_the_shifts": "The blank only adds HfO₂ to HfO₂, which should shift nothing, yet its vacuum step lies 0.21 ± 0.05 V from that of the stack with no layer, for an unknown cause. So the zero of these shifts is unsure by about that much, and those from the blank were mostly more negative than the measured ones.", "threshold_shift_of_all_cells_V": {"mean": -0.639, "standard_error": 0.076, "cells": 128, "mean_from_the_stack_with_no_layer": -0.425}, "r2SCAN": {"vacuum_step_hafnia_less_silica_eV": -1.45, "slab_gap_eV": 3.653, "highest_filled_state_shares": {"Si": 0.04, "O": 0.94, "Hf": 0.01, "Sr": 0.01}, "lowest_empty_state_shares": {"Si": 0.0, "O": 0.4, "Hf": 0.6, "Sr": 0.0}, "threshold_shift_V": -0.206, "largest_force_left_eV_per_angstrom": 0.134, "dopants": {"Sr": {"effective_coordination_number": 5.38, "oxygen_bond_angstrom": 2.559, "share_of_its_oxygens_on_Si": 0.65, "share_of_its_oxygens_on_Hf": 0.47}}, "Si_O_Si_bridges": 45, "oxygens_on_one_Si": 6, "O_O_bonds": 0}, "structure_from_the_learned_potentials": {"cell_angstrom": [10.5, 10.5, 28.0], "elements": "Si O O Si O O Si O O O O O O O O O O O Si Si O Si O O O O Si Si O O Si O O Si Si O Si O Si Si O O O O Si Si O O O O O O O Si Si O O O Si Si Si O O Si O O O Si O O O Si O O O O Hf O O O O Hf O O O O Hf O O O O O O Hf O Hf O O Hf O O O O Hf Hf Hf Hf Hf O Hf Hf Hf Hf O Hf Hf Hf O Hf O O O O Hf O Hf O O O O O O O O O O Hf O O Hf O Hf O O Sr Sr O O O O Sr Sr", "tags": "00100110100011011001000010011011101100100111100001101101110010010111010111121121111211222212122221221222112121112122112211122111221212221122211211111111", "positions_angstrom": [[9.808, 4.388, 6.186], [6.827, 3.411, 7.98], [9.763, 4.505, 14.839], [0.954, 9.727, 6.634], [6.502, 7.398, 5.638], [4.757, 6.717, 10.163], [2.967, 4.48, 9.34], [2.878, 5.903, 8.542], [8.485, 7.294, 10.011], [0.759, 0.532, 5.648], [5.803, 4.938, 6.19], [9.678, 7.114, 7.642], [5.277, 5.459, 12.416], [3.794, 2.084, 11.851], [9.866, 4.404, 7.801], [3.162, 8.494, 9.41], [10.093, 0.596, 11.842], [4.779, 7.23, 7.475], [6.358, 0.833, 6.622], [10.172, 10.022, 10.605], [8.28, 4.0, 5.792], [10.03, 7.358, 6.079], [0.396, 3.266, 5.694], [7.738, 0.859, 7.521], [6.466, 4.372, 10.397], [0.888, 8.255, 5.953], [6.811, 3.658, 6.384], [9.81, 6.902, 10.976], [2.643, 10.221, 11.607], [4.859, 0.7, 7.338], [0.015, 4.262, 9.315], [3.137, 6.949, 12.42], [6.128, 2.875, 12.534], [3.263, 0.778, 7.772], [5.842, 3.34, 9.29], [3.139, 4.805, 10.937], [3.914, 7.117, 8.818], [10.159, 9.804, 7.656], [5.37, 1.673, 11.676], [6.037, 6.415, 6.833], [4.265, 3.652, 8.799], [1.32, 2.375, 12.123], [5.808, 1.919, 10.099], [1.555, 3.748, 9.118], [2.541, 1.255, 12.431], [0.844, 1.93, 6.499], [7.196, 6.24, 7.992], [6.655, 10.052, 5.641], [10.175, 5.834, 5.512], [1.011, 10.171, 9.723], [0.018, 5.744, 9.986], [2.39, 1.992, 7.062], [10.037, 6.338, 12.424], [2.573, 9.895, 10.007], [7.415, 8.677, 6.035], [10.266, 8.526, 11.183], [9.91, 3.134, 10.426], [3.313, 0.69, 9.365], [9.21, 0.554, 8.168], [8.287, 7.394, 8.41], [10.219, 2.255, 11.799], [6.299, 2.237, 5.777], [8.869, 8.301, 5.391], [4.068, 6.054, 11.51], [10.222, 1.77, 7.698], [9.279, 2.724, 13.04], [5.659, 0.323, 12.436], [6.433, 4.4, 12.036], [7.6, 8.695, 7.677], [8.959, 0.119, 9.698], [2.43, 9.941, 7.302], [8.534, 3.907, 13.949], [2.931, 2.533, 18.106], [6.271, 6.093, 15.448], [6.405, 5.793, 18.8], [6.309, 9.1, 22.598], [6.598, 4.563, 16.677], [2.754, 7.891, 18.322], [2.811, 9.103, 22.6], [8.306, 3.533, 17.753], [10.049, 8.079, 18.382], [9.346, 9.646, 17.15], [5.973, 2.651, 17.588], [4.556, 6.697, 20.596], [8.299, 5.922, 16.843], [5.011, 7.972, 17.137], [4.554, 2.7, 22.172], [9.807, 6.661, 22.557], [1.057, 9.422, 20.787], [2.807, 3.848, 22.609], [6.302, 0.429, 19.014], [6.305, 1.407, 22.543], [4.44, 0.396, 16.659], [2.808, 0.037, 21.066], [1.05, 1.452, 20.587], [6.309, 0.038, 21.07], [4.553, 1.447, 20.586], [2.639, 8.627, 15.258], [9.809, 0.042, 21.073], [9.809, 9.105, 22.604], [9.887, 5.509, 18.946], [4.558, 9.42, 20.781], [8.058, 1.451, 20.59], [4.559, 7.954, 22.176], [1.165, 1.261, 18.3], [7.798, 1.691, 18.385], [1.055, 2.7, 22.177], [2.587, 4.158, 16.937], [6.302, 3.848, 22.599], [1.111, 6.799, 18.536], [8.29, 6.884, 18.576], [9.856, 4.49, 16.868], [8.06, 7.954, 22.177], [7.589, 8.527, 17.742], [6.306, 5.288, 21.076], [2.806, 5.289, 21.082], [4.465, 6.521, 18.412], [0.804, 10.384, 16.854], [1.058, 7.956, 22.182], [9.806, 1.409, 22.547], [4.508, 4.968, 17.125], [2.831, 0.108, 18.87], [2.583, 3.921, 15.109], [9.808, 5.291, 21.083], [8.061, 6.7, 20.594], [3.384, 9.214, 16.888], [9.718, 0.588, 18.883], [1.073, 5.666, 16.871], [8.058, 4.174, 20.79], [8.062, 9.422, 20.784], [2.73, 5.431, 18.974], [2.808, 6.661, 22.553], [8.11, 0.696, 16.738], [2.803, 1.406, 22.538], [1.057, 4.175, 20.795], [6.311, 6.658, 22.547], [6.919, 7.911, 15.844], [8.952, 8.712, 15.475], [4.553, 4.171, 20.784], [8.056, 2.702, 22.177], [9.805, 3.851, 22.609], [4.577, 1.386, 18.355], [0.598, 2.989, 17.359], [1.054, 6.702, 20.599], [6.229, 1.071, 14.88], [4.173, 8.988, 13.298], [6.02, 9.181, 14.797], [2.466, 0.66, 13.884], [7.413, 3.446, 15.074], [7.776, 4.819, 12.827], [0.684, 9.54, 14.235], [1.474, 5.092, 13.3]]}, "structure_after_r2SCAN": {"cell_angstrom": [10.5, 10.5, 28.0], "elements": "Si O O Si O O Si O O O O O O O O O O O Si Si O Si O O O O Si Si O O Si O O Si Si O Si O Si Si O O O O Si Si O O O O O O O Si Si O O O Si Si Si O O Si O O O Si O O O Si O O O O Hf O O O O Hf O O O O Hf O O O O O O Hf O Hf O O Hf O O O O Hf Hf Hf Hf Hf O Hf Hf Hf Hf O Hf Hf Hf O Hf O O O O Hf O Hf O O O O O O O O O O Hf O O Hf O Hf O O Sr Sr O O O O Sr Sr", "tags": "00100110100011011001000010011011101100100111100001101101110010010111010111121121111211222212122221221222112121112122112211122111221212221122211211111111", "positions_angstrom": [[9.808, 4.388, 6.186], [6.827, 3.411, 7.98], [10.13, 4.596, 14.547], [0.954, 9.727, 6.634], [6.502, 7.398, 5.638], [4.795, 6.754, 10.141], [2.983, 4.479, 9.329], [2.878, 5.903, 8.542], [8.529, 7.275, 10.014], [0.759, 0.532, 5.648], [5.803, 4.938, 6.19], [9.678, 7.114, 7.642], [5.419, 5.596, 12.372], [3.851, 1.984, 12.018], [9.866, 4.404, 7.801], [3.144, 8.484, 9.384], [10.104, 0.58, 11.779], [4.779, 7.23, 7.475], [6.358, 0.833, 6.622], [10.218, 10.04, 10.54], [8.28, 4.0, 5.792], [10.03, 7.358, 6.079], [0.396, 3.266, 5.694], [7.738, 0.859, 7.521], [6.47, 4.44, 10.332], [0.888, 8.255, 5.953], [6.811, 3.658, 6.384], [9.901, 6.91, 10.934], [2.758, 10.13, 11.614], [4.859, 0.7, 7.338], [0.029, 4.23, 9.285], [3.176, 6.977, 12.356], [6.178, 2.992, 12.496], [3.263, 0.778, 7.772], [5.842, 3.369, 9.277], [3.244, 4.789, 10.925], [3.914, 7.117, 8.818], [10.159, 9.804, 7.656], [5.428, 1.742, 11.693], [6.037, 6.415, 6.833], [4.265, 3.652, 8.799], [1.415, 2.338, 11.888], [5.794, 1.975, 10.104], [1.58, 3.745, 9.114], [2.521, 1.169, 12.451], [0.844, 1.93, 6.499], [7.196, 6.24, 7.992], [6.655, 10.052, 5.641], [10.175, 5.834, 5.512], [1.076, 10.293, 9.714], [0.042, 5.689, 10.001], [2.39, 1.992, 7.062], [10.282, 6.495, 12.409], [2.619, 9.9, 10.006], [7.415, 8.677, 6.035], [10.407, 8.519, 11.003], [9.913, 3.075, 10.321], [3.374, 0.683, 9.363], [9.21, 0.554, 8.168], [8.287, 7.394, 8.41], [10.305, 2.207, 11.676], [6.299, 2.237, 5.777], [8.869, 8.301, 5.391], [4.135, 6.07, 11.485], [10.222, 1.77, 7.698], [9.42, 2.759, 12.905], [5.923, 0.391, 12.324], [6.543, 4.488, 11.965], [7.6, 8.695, 7.677], [8.954, 0.083, 9.678], [2.43, 9.941, 7.302], [8.822, 4.053, 13.731], [3.661, 2.751, 17.676], [6.946, 6.259, 15.091], [7.1, 6.078, 18.408], [7.036, 9.376, 22.203], [7.203, 4.794, 16.44], [3.436, 8.149, 17.865], [3.538, 9.379, 22.205], [8.98, 3.752, 17.42], [10.788, 8.326, 17.983], [10.182, 9.86, 16.669], [6.666, 2.876, 17.312], [5.282, 6.974, 20.201], [8.97, 6.184, 16.502], [5.715, 8.25, 16.713], [5.281, 2.976, 21.777], [10.534, 6.938, 22.162], [1.784, 9.698, 20.392], [3.534, 4.124, 22.214], [7.035, 0.624, 18.609], [7.032, 1.683, 22.148], [5.132, 0.576, 16.238], [3.535, 0.313, 20.672], [1.776, 1.728, 20.192], [7.036, 0.314, 20.675], [5.28, 1.723, 20.191], [3.406, 8.74, 14.802], [10.536, 0.318, 20.678], [10.536, 9.381, 22.21], [10.594, 5.76, 18.555], [5.285, 9.696, 20.386], [8.785, 1.727, 20.196], [5.286, 8.23, 21.782], [1.913, 1.523, 17.974], [8.536, 1.865, 17.985], [1.782, 2.976, 21.782], [3.243, 4.389, 16.563], [7.029, 4.124, 22.205], [1.825, 7.027, 18.136], [9.021, 7.194, 18.196], [10.5, 4.717, 16.565], [8.787, 8.23, 21.782], [8.374, 8.833, 17.334], [7.032, 5.564, 20.681], [3.533, 5.565, 20.687], [5.161, 6.843, 17.985], [1.762, 10.473, 16.67], [1.785, 8.232, 21.787], [10.532, 1.685, 22.152], [5.157, 5.229, 16.756], [3.581, 0.388, 18.556], [3.14, 4.069, 14.748], [10.534, 5.568, 20.688], [8.788, 6.976, 20.2], [3.826, 9.556, 16.438], [10.451, 0.826, 18.478], [1.725, 5.906, 16.449], [8.785, 4.45, 20.395], [8.788, 9.699, 20.389], [3.42, 5.701, 18.58], [3.535, 6.937, 22.158], [8.912, 0.91, 16.314], [3.53, 1.682, 22.143], [1.784, 4.451, 20.4], [7.038, 6.934, 22.152], [7.624, 8.047, 15.517], [9.806, 8.794, 15.103], [5.28, 4.447, 20.39], [8.782, 2.978, 21.782], [10.532, 4.127, 22.214], [5.299, 1.561, 17.958], [1.288, 3.248, 17.044], [1.78, 6.979, 20.204], [6.998, 1.13, 14.526], [5.005, 8.753, 12.987], [6.949, 9.237, 14.244], [2.076, 0.626, 13.837], [7.754, 3.588, 14.852], [7.992, 4.881, 12.571], [1.29, 8.726, 13.5], [1.691, 4.855, 13.058]]}, "run_times": ["melt and quench of 2 cells with the learned potential PET-MAD, 64 runs (152 atoms): 2,214 to 6,472 s each on 4 vCPUs (AMD EPYC, Intel Xeon).", "r²SCAN relaxation, 128 runs (152 atoms): 79 to 532 s each on 16 vCPUs (AMD EPYC, Intel Xeon).", "HSE06 single point, 4 runs (152 atoms): 392 to 471 s each on 16 vCPUs (AMD EPYC)."]}